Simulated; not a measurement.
{"reaction": "[TiF(OH)₃(H₂O)₂] + HF ⇌ [TiF₂(OH)₂(H₂O)₂] + H₂O", "what": "Exchange of hydroxide, oxide or water for HF, to give Ti(IV) with 2 × fluoride, at a net charge of 0", "ligand": {"name": "fluoride", "as_a_neutral_molecule": "HF", "SMILES_without_its_movable_protons,_and_with_its_donors_numbered": "[F-:1]"}, "about": "An equilibrium in water at 25 °C and infinite dilution, of the sort that decides what wet etches, cleans and polishes dissolve and keep in solution. A complex here has one central atom, and is given in its lowest form found, with whatever number of bound waters that has. Ions and ligands are crossed to fill series, so many of these species would really precipitate, polymerise or react further, or form too slowly to be seen, and none of that is considered.", "series": ["Exchange of hydroxide, oxide or water for HF, to give M(IV) with 2 × fluoride, at a net charge of 0", "Exchange of hydroxide, oxide or water for L, with a charge of 0, to give Ti(IV) with 2 × L, at a net charge of 0", "Exchange of hydroxide, oxide or water for HF, to give Ti(IV) with n × fluoride, at a net charge of 0", "Exchange of hydroxide, oxide or water for HF, to give Ti(IV) with 2 × fluoride, at a net charge of q"], "method": {"solvent": "There are two models of the water, both inside a continuum. The fuller one gives each solute 12 explicit outer waters, beyond any that are bound to its centre. The other has no outer waters. The continuum has no hydrogen bonds, and hydrates small or highly charged ions too weakly, so without outer waters a reaction that neutralises charge is often too favourable by many powers of ten.", "structures": "The learned potential OrbMol-v2, with a cheap continuum and corrections from DFT, searched the number of bound waters, the donors, the protons' places, the shape and the conformation. The lowest forms were then relaxed in B3LYP-D4 by PySCF, in C-PCM water with SMD's radii, with def2-SVP on H to F, def2-TZVP on heavier atoms (less the main groups' f functions), and diffuse functions on N, chalcogens and halogens. They were ranked by their free energy in ωB97M-V, the main method, less 8 kJ/mol for each bound water, which is our estimate of its gain from outer waters. The lowest was given outer waters, as were any close second and any likely form with one or two more bound waters, which may last only among outer ones. The lowest of those was then taken, by that method and the potential's vibrations, or by DFT's own where those were in doubt. It's used in every method. The model with no outer waters uses the form from which that cluster was begun, which needn't be its own lowest. Except under its clusters, a species is described below as it is with no outer waters.", "outer_waters": "The learned potential searched about 250 arrangements of the outer waters on that form, and B3LYP-D4 relaxed the whole of the likeliest cluster in which the solute keeps its protons and ligands. Its vibrations are from one-sided differences of DFT's forces, less the potential's estimate of their anharmonic error. A solute X has the chemical potential of X(H₂O)₁₂, less that of (H₂O)₁₂ at a twelfth of the liquid's concentration. One minimum so stands for the liquid's many arrangements. Bound waters may come off as it relaxes, which leaves more than 12 outer ones, and those further ones are subtracted at water's own chemical potential. The solute's conformation isn't searched again among the waters, so it may keep an inner hydrogen bond that they would really open. A free ligand, or an ion with only water's ligands, usually has the mean of two or three independent searches. Any CCSD(T) value with outer waters is ωB97M-V's, plus what CCSD(T) changes in the reaction without them, in which each proton is for this counted as H₃O⁺ less H₂O. There is none if a species has another form among the waters.", "free_energies": "All methods share the terms for nuclear motion: a rigid rotor with B3LYP-D4's unscaled harmonic vibrations, from differences of its forces, with Grimme's free-rotor entropy for modes under about 100 cm⁻¹. Small imaginary wavenumbers, which waters' nearly free turns often give, count as real. The terms include the spin's multiplicity and the symmetry number, which for a complex and its clusters is that of its donors on the nearest ideal polyhedron, halved if it's chiral and its ligand isn't. A linear complex has the whole molecule's, if that is larger. Other forms, conformers and orbital degeneracy aren't counted. Solutes are at 1 mol/L, and water is the pure liquid.", "stand_ins": "So it searched again, with a closed-shell element standing in for the centre, for the outer waters of [TiF(OH)₃(H₂O)₂], and for the outer waters of [TiF₂(OH)₂(H₂O)₂]. DFT relaxed both results with the real element, and the second was taken if it was clearly lower or a new form.", "energies": "Final energies are single points by PySCF, in the def2-TZVPD basis with density fitting, in SMD's continuum of water at 25 °C, with SMD18's radii for Br and I and at least 2 Å for each metal. Elements past Kr have def2's scalar-relativistic core potentials, and there is no other relativity, no spin–orbit coupling and no counterpoise correction. The second continuum is C-PCM, with 1.2 times the van der Waals radii (1.32 Å for H, and at least 2.4 Å for metals) and no surface tensions. The values in a vacuum are on the same structures. There most ions with two or more negative charges don't bind their last electrons, which only the basis holds in. CCSD(T) is a composite estimate of its basis limit in a vacuum, with ωB97M-V's solvation energy added: Hartree–Fock in quadruple zeta, MP2's correlation extrapolated from triple and quadruple zeta (both by PySCF), and Psi4's DLPNO-CCSD(T) less its local MP2 in triple zeta, with its normal cut-offs, but for a tight one on pairs and looser ones on triples. The bases are jun-cc-pV(n+d)Z for H, B to F and Al to Cl, cc-pwCVnZ for the d block, and aug-cc-pwCVnZ less its highest diffuse shell for the heavier p block, with core potentials from Cu on. The d block's outer cores and the heavier p block's d shells are correlated, and other cores are frozen. On 14 small reactions of ours, the local approximation was 0.014 eV (0.6% of their mean size) from canonical CCSD(T) on average, and at most 0.04 eV (3%), and bound every complex a little too weakly. The local approximation can err more for a metal's oxo ions than for other species. On seven such reactions it was within 0.04 eV of canonical CCSD(T) for four, and off by 1.0, 2.2 and 2.3 powers of ten for the rest, the last being for HMnO₄'s pKa with no outer waters, which it puts at −2.0 against the canonical −4.3 (about 50% off).", "water": "With outer waters, a water molecule's chemical potential is the step from (H₂O)₁₂ to (H₂O)₁₃, by the means of about 16 searches of each. Without them, it's that of one molecule in the continuum, at 55.34 mol/L.", "properties": "Charges, spins and Wiberg's bond orders are of ωB97M-V's orbitals in SMD, in intrinsic atomic orbitals that are built on the free atoms' Hartree–Fock orbitals. The frontier levels are that calculation's too, where the lowest empty one is often a diffuse state, and the dipole is about the centre of mass.", "tests": "Of 464 species that were searched again with twice the starts, 13 came out over 14 kJ/mol lower with outer waters, which is 2.5 powers of ten in a constant, and 13 as much higher. The largest fall was 25 kJ/mol. Of 925 searches of outer waters on ions that had several, 1 ended over 25 kJ/mol above their middle one, or the lower of two. Such a stray is left out, but wouldn't be noticed in a complex with a ligand, which nearly always has only one. In 189 reactions with no outer waters, ωB97M-V/def2-QZVPPD was 2.9 kJ/mol from the main method on average (4.2% of their free energies' mean size). In 189 reactions with no outer waters, ωB97M-V by Psi4 was 0.9 kJ/mol from the main method on average (1.3% of their free energies' mean size).", "runs": "The runs below include those on rival forms, whose warnings needn't apply to the forms that are used."}, "results": [{"model": "with 12 outer waters", "equation": "[TiF(OH)₃(H₂O)₂] + HF ⇌ [TiF₂(OH)₂(H₂O)₂] + H₂O", "known_error": "We found too few measured constants of this sort to check it. As a rough guide, this is the check of our binding constants. Against 553 binding constants that were measured, or follow from measured constants, ωB97M-V's values with 12 outer waters were 2.5 powers of ten off on average (50% of their mean size), with a mean error of +1.8.", "scatter": "Independent searches of one solute's outer waters scatter by about 6 kJ/mol, which here is a standard deviation of about 1.5 in the value.", "log₁₀ K of exchange": {"ωB97M-V": 8.5, "PBE0-D3(BJ)": 7.0, "r²SCAN-D4": 6.2, "CCSD(T)": 8.1}, "agreement": "The 4 methods agree in sign, and span 2.3, or 27% of ωB97M-V's value. They share the structures and the model of the water, whose errors aren't in that spread."}, {"model": "with no outer waters", "equation": "[TiF(OH)₃(H₂O)₂] + HF ⇌ [TiF₂(OH)₂(H₂O)₂] + H₂O", "known_error": "We found too few measured constants of this sort to check it. As a rough guide, this is the check of our binding constants. Against 553 binding constants that were measured, or follow from measured constants, ωB97M-V's values with no outer waters were 9.3 powers of ten off on average (185% of their mean size), with a mean error of +9.3.", "log₁₀ K of exchange": {"ωB97M-V": 10.3, "PBE0-D3(BJ)": 10.2, "r²SCAN-D4": 10.9, "LC-ωPBE-D3(BJ)": 10.9, "CCSD(T)": 9.9}, "agreement": "The 5 methods agree in sign, and span 1.0, or 10% of ωB97M-V's value. They share the structures and the model of the water, whose errors aren't in that spread.", "in_another_continuum": {"ωB97M-V in C-PCM": 10.0}}], "free_energy's_parts_kJ_per_mol": {"ωB97M-V energy in a vacuum": -60.4, "ωB97M-V SMD solvation": -10.6, "B3LYP-D4 nuclear motion, with spin and symmetry": 11.9, "total with no outer waters": -59.1, "ωB97M-V change to the model with outer waters": 10.3, "total with 12 outer waters": -48.8}, "species": [{"species": "[TiF(OH)₃(H₂O)₂]", "spin": "singlet", "coordination_number": 6, "shape": "distorted octahedral", "opposite_each_other": ["F and OH", "H₂O and OH", "H₂O and OH"], "bonds_to_the_centre": [{"donor": "F", "B3LYP-D4_lengths_Å": [1.873], "ωB97M-V_bond_orders": [0.64]}, {"donor": "OH", "B3LYP-D4_lengths_Å": [1.831, 1.835, 1.875], "ωB97M-V_bond_orders": [0.99, 0.97, 0.83]}, {"donor": "H₂O", "B3LYP-D4_lengths_Å": [2.28, 2.376], "ωB97M-V_bond_orders": [0.24, 0.19]}], "ωB97M-V_charges_e": {"Ti": 1.53, "F": -0.58, "H₂O, on average": 0.13, "OH, on average": -0.4}, "most_positive_proton": {"on": "O", "ωB97M-V_charge_e": 0.431, "B3LYP-D4_bond_length_Å": 0.971}, "ωB97M-V_levels_eV": {"highest filled": -11.043, "lowest empty": 0.567}, "ωB97M-V_dipole_D": 9.76, "ωB97M-V_SMD_solvation_energy_kJ_per_mol": -130.2, "CCSD_T1_diagnostic": 0.0222, "B3LYP-D4_zero_point_energy_kJ_per_mol": 231.0, "symmetry_number": 1, "searched": {"relaxations by the learned potential": 264, "constitutions ranked by DFT": 16, "forms that DFT began to relax": 8}, "other_forms": [{"form": "[TiF(OH)₃(H₂O)]", "spin": "singlet", "shape": "trigonal bipyramidal", "donors": {"F": 1, "OH": 3, "H₂O": 1}, "free_energy_above_it_with_no_outer_waters_kJ_per_mol": {"ωB97M-V": -4.7, "PBE0-D3(BJ)": -9.8, "r²SCAN-D4": -3.2, "LC-ωPBE-D3(BJ)": -10.2}}, {"form": "[TiF(OH)₃]", "spin": "singlet", "shape": "tetrahedral", "donors": {"F": 1, "OH": 3}, "free_energy_above_it_with_no_outer_waters_kJ_per_mol": {"ωB97M-V": -4.5, "PBE0-D3(BJ)": -14.3, "r²SCAN-D4": -0.4, "LC-ωPBE-D3(BJ)": -15.6}}], "forms_compared_with_outer_waters": {"about": "Each is from its own search, and as DFT left it. Their free energies are by ωB97M-V and the learned potential's vibrations, and are unsure by about 10 kJ/mol. ", "forms": [{"form": "[TiF(OH)₃(H₂O)₂]", "spin": "singlet", "shape": "octahedral", "donors": {"F": 1, "H₂O": 2, "OH": 3}, "free_energy_kJ_per_mol": 0}, {"form": "[TiF(OH)₃(H₂O)]", "spin": "singlet", "shape": "trigonal bipyramidal", "donors": {"F": 1, "OH": 3, "H₂O": 1}, "free_energy_kJ_per_mol": 1}]}, "its_clusters_with_outer_waters": [{"hydrogen_bonds_given_to_the_outer_waters": 7, "hydrogen_bonds_taken_from_them": 6, "ωB97M-V_charge_on_them_e": 0.08, "B3LYP-D4_bonds_to_the_centre_Å": {"F": [1.89], "OH": [1.797, 1.816, 1.931], "H₂O": [2.343, 2.359]}, "ωB97M-V_chemical_potential_less_that_with_no_outer_waters_kJ_per_mol": 6.7}]}, {"species": "HF", "spin": "singlet", "most_positive_proton": {"on": "F", "ωB97M-V_charge_e": 0.511, "B3LYP-D4_bond_length_Å": 0.936}, "ωB97M-V_most_negative_donor's_charge_e": -0.51, "ωB97M-V_levels_eV": {"highest filled": -14.327, "lowest empty": 2.126}, "ωB97M-V_dipole_D": 2.17, "ωB97M-V_SMD_solvation_energy_kJ_per_mol": -17.9, "CCSD_T1_diagnostic": 0.01, "B3LYP-D4_zero_point_energy_kJ_per_mol": 23.4, "symmetry_number": 1, "searched": {"relaxations by the learned potential": 88, "constitutions ranked by DFT": 1, "forms that DFT began to relax": 1}, "its_clusters_with_outer_waters": [{"hydrogen_bonds_given_to_the_outer_waters": 1, "hydrogen_bonds_taken_from_them": 2, "ωB97M-V_charge_on_them_e": 0.17, "ωB97M-V_chemical_potential_less_that_with_no_outer_waters_kJ_per_mol": -12.1}, {"hydrogen_bonds_given_to_the_outer_waters": 1, "hydrogen_bonds_taken_from_them": 1, "ωB97M-V_charge_on_them_e": 0.16, "ωB97M-V_chemical_potential_less_that_with_no_outer_waters_kJ_per_mol": -9.1}, {"hydrogen_bonds_given_to_the_outer_waters": 1, "hydrogen_bonds_taken_from_them": 2, "ωB97M-V_charge_on_them_e": 0.17, "ωB97M-V_chemical_potential_less_that_with_no_outer_waters_kJ_per_mol": -8.6}]}, {"species": "[TiF₂(OH)₂(H₂O)₂]", "spin": "singlet", "coordination_number": 6, "shape": "distorted octahedral", "opposite_each_other": ["F and F", "H₂O and OH", "H₂O and OH"], "bonds_to_the_centre": [{"donor": "F", "B3LYP-D4_lengths_Å": [1.856, 1.858], "ωB97M-V_bond_orders": [0.66, 0.66]}, {"donor": "OH", "B3LYP-D4_lengths_Å": [1.815, 1.815], "ωB97M-V_bond_orders": [1.03, 1.03]}, {"donor": "H₂O", "B3LYP-D4_lengths_Å": [2.276, 2.283], "ωB97M-V_bond_orders": [0.24, 0.23]}], "ωB97M-V_charges_e": {"Ti": 1.56, "F, on average": -0.58, "H₂O, on average": 0.14, "OH, on average": -0.34}, "most_positive_proton": {"on": "O", "ωB97M-V_charge_e": 0.431, "B3LYP-D4_bond_length_Å": 0.971}, "ωB97M-V_levels_eV": {"highest filled": -11.483, "lowest empty": 0.279}, "ωB97M-V_dipole_D": 10.34, "ωB97M-V_SMD_solvation_energy_kJ_per_mol": -127.9, "CCSD_T1_diagnostic": 0.0221, "B3LYP-D4_zero_point_energy_kJ_per_mol": 202.5, "symmetry_number": 2, "searched": {"relaxations by the learned potential": 264, "constitutions ranked by DFT": 23, "forms that DFT began to relax": 8}, "other_forms": [{"form": "[TiF₂(OH)₂(H₂O)]", "spin": "singlet", "shape": "trigonal bipyramidal", "donors": {"F": 2, "OH": 2, "H₂O": 1}, "free_energy_above_it_with_no_outer_waters_kJ_per_mol": {"ωB97M-V": 6.6, "PBE0-D3(BJ)": 1.2, "r²SCAN-D4": 8.5, "LC-ωPBE-D3(BJ)": 1.0}}, {"form": "[TiOF₂(H₂O)₂]", "spin": "singlet", "shape": "square pyramidal", "donors": {"F": 2, "O": 1, "H₂O": 2}, "free_energy_above_it_with_no_outer_waters_kJ_per_mol": {"ωB97M-V": 17.2, "PBE0-D3(BJ)": 14.9, "r²SCAN-D4": 25.7, "LC-ωPBE-D3(BJ)": 8.1}}], "B3LYP-D4_harmonic_wavenumbers_cm⁻¹": "37 111 115 126 131 149 156 183 194 207 237 239 252 255 258 372 400 419 520 531 540 548 605 685 695 1566 1571 3752 3754 3787 3793 3831 3831", "B3LYP-D4_atoms_Å": "Ti 0.000 0.000 0.000; F -0.086 -1.580 0.974; F 0.632 0.993 -1.435; O 2.192 -0.637 -0.022; O -1.775 0.335 -0.170; O 0.381 1.158 1.345; O -0.148 -1.531 -1.678; H 2.663 -0.483 -0.857; H 2.349 -1.568 0.204; H -2.380 -0.074 -0.810; H 1.255 1.321 1.733; H 0.395 -1.348 -2.462; H 0.055 -2.445 -1.421", "its_clusters_with_outer_waters": [{"hydrogen_bonds_given_to_the_outer_waters": 6, "hydrogen_bonds_taken_from_them": 4, "ωB97M-V_charge_on_them_e": 0.28, "B3LYP-D4_bonds_to_the_centre_Å": {"F": [1.883, 1.911], "OH": [1.793, 1.815], "H₂O": [2.174, 2.395]}, "ωB97M-V_chemical_potential_less_that_with_no_outer_waters_kJ_per_mol": -2.0}], "the_first_cluster's_B3LYP-D4_atoms_Å": "Ti 0.000 0.000 0.000; F -0.377 -1.539 1.069; F 0.780 1.020 -1.377; O 2.127 -1.098 -0.104; O -1.684 0.612 -0.058; O 0.679 1.002 1.352; O -0.364 -1.373 -1.646; H 2.583 -1.015 -0.978; H 2.086 -2.072 0.072; H -2.464 0.053 -0.346; H 1.647 1.032 1.556; H 0.144 -1.213 -2.487; H -0.337 -2.351 -1.491; O 4.671 0.088 3.846; H 4.112 -0.465 4.416; H 5.477 -0.436 3.718; O 1.075 -0.973 -3.884; H 1.982 -0.981 -3.490; H 1.048 -1.733 -4.484; O -3.696 -1.036 -0.741; H -3.301 -1.888 -0.425; H -3.754 -1.126 -1.704; O 0.807 -3.220 2.828; H 0.356 -2.512 2.320; H 1.398 -2.756 3.439; O 4.675 1.465 -2.609; H 5.581 1.456 -2.267; H 4.132 1.898 -1.897; O 1.940 -3.781 0.381; H 1.658 -3.746 1.324; H 2.759 -4.330 0.341; O -0.242 -4.048 -1.197; H -0.078 -4.606 -1.971; H 0.585 -4.081 -0.648; O 3.430 -0.928 -2.510; H 3.955 -0.084 -2.578; H 4.063 -1.648 -2.652; O -2.425 -3.210 0.377; H -1.781 -2.607 0.803; H -1.853 -3.687 -0.259; O 3.398 0.757 1.485; H 3.861 0.490 2.313; H 3.158 -0.068 1.008; O 3.020 2.476 -0.706; H 3.271 2.008 0.118; H 2.189 2.032 -0.975; O 4.241 -5.296 0.246; H 4.974 -4.813 -0.167; H 4.140 -6.094 -0.298"}], "run_times": ["a search by a learned potential (OrbMol-v2, with a cheap continuum), with single points by B3LYP-D4 in C-PCM water in PySCF, 4 runs (2 to 16 atoms): 18 to 168 s each on 8 vCPUs (AMD EPYC).", "relaxation of the likeliest forms by B3LYP-D4 in C-PCM water, in PySCF, 4 runs (13 to 14 atoms): 86 to 324 s each on 8 vCPUs (AMD EPYC, Intel Xeon).", "a search by a learned potential (OrbMol-v2, with a cheap continuum), with single points and forces by B3LYP-D4 in C-PCM water in PySCF, 2 runs (16 to 17 atoms): 189 to 218 s each on 8 vCPUs (AMD EPYC).", "relaxation of the likeliest forms by B3LYP-D4 in C-PCM water, in PySCF, 2 runs (2 to 3 atoms): 16 to 17 s each on 4 vCPUs (AMD EPYC).", "vibrations by B3LYP-D4 in C-PCM water, in PySCF, 6 runs (2 to 11 atoms): 5 to 279 s each on 4 vCPUs (AMD EPYC, Intel Xeon).", "def2-TZVPD single points in PySCF, in four functionals in SMD water, and in ωB97M-V also in C-PCM and a vacuum, 14 runs (2 to 14 atoms): 9 to 427 s each on 4 vCPUs (AMD EPYC, Intel Xeon).", "vibrations by B3LYP-D4 in C-PCM water, in PySCF, 2 runs (13 to 14 atoms): 174 to 217 s each on 16 vCPUs (AMD EPYC, Intel Xeon).", "a search for forms with more bound waters by a learned potential (OrbMol-v2, with a cheap continuum), with single points by B3LYP-D4 in C-PCM water in PySCF, 2 runs (16 to 17 atoms): 42 to 48 s each on 8 vCPUs (AMD EPYC).", "a search of outer waters by a learned potential (OrbMol-v2, with a cheap continuum), 6 runs (38 to 50 atoms): 374 to 795 s each on 32 vCPUs (AMD EPYC, Intel Xeon).", "relaxation with outer waters by B3LYP-D4 in C-PCM water, in PySCF, 9 runs (38 to 50 atoms): 313 to 970 s each on 16 vCPUs (AMD EPYC, Intel Xeon).", "a search of outer waters by a learned potential (OrbMol-v2, with a cheap continuum), with a closed-shell stand-in for the centre, 3 runs (47 to 50 atoms): 584 to 1,093 s each on 32 vCPUs (AMD EPYC, Intel Xeon).", "def2-TZVPD single points in PySCF, in three functionals in SMD water, 3 runs (47 to 50 atoms): 773 to 1,186 s each on 16 vCPUs (AMD EPYC).", "vibrations with outer waters by B3LYP-D4 in C-PCM water, in PySCF, 7 runs (38 to 50 atoms): 856 to 2,662 s each on 32 vCPUs (AMD EPYC).", "def2-TZVPD single points in PySCF, in three functionals in SMD water, 3 runs (38 atoms): 551 to 857 s each on 8 vCPUs (AMD EPYC, Intel Xeon)."]}